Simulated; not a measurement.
{"formula": "Li4Mg2HgTl", "space_group": "P-4m2", "property": "relaxed structure and formation energy", "method": {"name": "r²SCAN", "program": "our DFT code", "known_error": "On alloys and other crystals with few anions or none in our tests, it missed measured formation enthalpies by 0.05 eV per atom and volumes by 1.5% on average. Its competing phases and elements may have used any of our builds. Put on one zero, their energies agreed within 0.13 meV per atom in nine of ten, but about one magnetic run in fifty ended in another state."}, "notes": ["A learned potential took the relaxation's first steps, and DFT finished it. No distortion of lower symmetry was looked for, except any that an order of spins or orbitals brings, so the crystal may be unstable against one.", "The values with spin–orbit coupling rest on a further run, with no atom moved. All the others leave it out. In our tests on six compounds, our DFT code and VASP differed by 0.01 eV per atom on average in the coupling's effect on the formation energy.", "The hull is built from a list of measured and predicted phases of these elements, in the same method. Most of those were relaxed by a learned potential and then loosely by DFT, which in a few left the potential's cell as it was.", "Without spin–orbit coupling, which lowers free atoms of Tl, Pb, Bi and Po, the cohesive energy is too high.", "The states at the Fermi level are averaged over about 0.1 eV.", "A label such as Li1 counts that element's sites, in the structure's order.", "Our list of phases has no other structure of this formula, so none was compared."], "values": {"formation_energy_eV_per_atom": -0.271, "energy_above_hull_meV_per_atom": 6, "cohesive_energy_eV_per_atom": 1.81, "band_gap_eV": 0.0, "states_at_fermi_level_per_eV_per_atom": 0.29, "unenhanced_sommerfeld_coefficient_mJ_per_K2_per_mol_of_atoms": 0.69, "density_g_per_cm3": 5.28, "volume_Å3_per_atom": 18.91, "magnetic_order": "none", "formation_energy_with_spin_orbit_eV_per_atom": -0.304, "band_gap_with_spin_orbit_eV": 0.0, "states_at_fermi_level_with_spin_orbit_per_eV_per_atom": 0.3, "dimensions_of_bonding": 3, "is_polar": false, "nearest_neighbours_Å": {"Li–Mg": 2.88, "Mg–Hg": 2.88, "Li–Li": 2.89, "Li–Tl": 2.92}, "neighbours": {"Li1": "4 Mg at 2.88 Å, 4 Li at 2.89 Å, 2 Tl at 3.33 Å and 4 Hg at 3.37 Å", "Li2": "4 Li at 2.92 Å, 4 Mg at 2.94 Å, 2 Hg at 3.33 Å and 4 Tl at 3.37 Å", "Li3": "4 Li (2 at 2.89 and 2 at 2.92 Å), 2 Hg at 2.89 Å, 2 Tl at 2.92 Å and 6 Mg (1 at 3.25, 4 at 3.37 and 1 at 3.41 Å)", "Mg": "10 Li at 2.88 to 3.41 Å, 2 Hg at 2.88 Å and 2 Tl at 2.94 Å", "Hg": "4 Mg at 2.88 Å and 10 Li (4 at 2.89, 2 at 3.33 and 4 at 3.37 Å)", "Tl": "10 Li (4 at 2.92, 2 at 3.33 and 4 at 3.37 Å) and 4 Mg at 2.94 Å"}, "lowest_mixture_of_other_formulas": [{"formula": "Li2MgHg", "space_group": "P-43m", "share_of_atoms": 0.5, "formation_energy_eV_per_atom": -0.301, "structure_is_by_analogy": true}, {"formula": "Li2MgTl", "space_group": "P-43m", "share_of_atoms": 0.5, "formation_energy_eV_per_atom": -0.254, "structure_is_by_analogy": true}], "energy_above_that_mixture_meV_per_atom": 6}, "structure": {"cell": {"a": 4.767, "c": 6.656}, "sites": [["Li", "1a", 0, 0, 0], ["Li", "1c", 0.5, 0.5, 0.5], ["Li", "2g", 0, 0.5, 0.2455], ["Mg", "2g", 0, 0.5, 0.7577], ["Hg", "1b", 0.5, 0.5, 0], ["Tl", "1d", 0, 0, 0.5]], "relaxed_in": "r²SCAN", "before_relaxation": {"source": "a calculated one from the Open Quantum Materials Database", "space_group": "P-4m2", "cell": {"a": 4.742, "c": 6.69}, "sites": [["Li", "1a", 0, 0, 0], ["Li", "1c", 0.5, 0.5, 0.5], ["Li", "2g", 0, 0.5, 0.2461], ["Mg", "2g", 0, 0.5, 0.7595], ["Hg", "1b", 0.5, 0.5, 0], ["Tl", "1d", 0, 0, 0.5]]}}, "notes_on_the_results": {"notes": ["The formation energy is relative to bcc Li, hcp Mg, solid Hg and hcp Tl.", "No moments survive from a start with parallel spins."]}, "run_times": {"relaxation_and_ground_state": ["The learned potential PET-MAD, first guess at the structure, which DFT may not use (8 atoms): 12 s on 4 vCPUs (Intel Xeon).", "Our DFT code, r²SCAN single point, 4 runs (8 atoms): from 7 s (216 k-points, light settings) to 20 s (64 k-points, spin-polarised) on 4 vCPUs (Intel Xeon), summing to 55 s.", "Our DFT code, r²SCAN relaxation (8 atoms, 256 k-points, 4 steps): 27 s on 4 vCPUs (Intel Xeon).", "Our DFT code, r²SCAN single point with band energies (8 atoms, 294 k-points, bands at 157 k-points): 18 s on 4 vCPUs (Intel Xeon).", "Our DFT code, r²SCAN single point with density of states (8 atoms, 108 k-points, 864-point k-mesh for the density of states): 13 s on 4 vCPUs (Intel Xeon).", "Our DFT code, r²SCAN+SOC single point with density of states (8 atoms, 108 k-points, 864-point k-mesh for the density of states): 14 s on 16 vCPUs (Intel Xeon).", "Together these used 12 vCPU-minutes."]}}